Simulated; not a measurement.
{"series": "Ions by the loss of H from SnHX2, in the gas", "what_changes": "the ligand X", "about": "These values are gathered from the members' own records, and the series may have further members that aren't given here. A pair of members is compared in the methods that have both. The methods disagree on it if two put it in opposite orders, each by more than any stated margin, and it's otherwise too close to tell if one is within that margin. Signs are counted likewise. A percentage is null where the mean size is within the margin. Agreement between methods doesn't show that they're right.", "quantities": [{"quantity": "the threshold at 0 K of dissociative attachment, with the electron on what is lost, in eV", "methods_and_checks": ["A threshold is the least energy that an electron has to bring for the parts at rest, with no barrier or resonance calculated, and a negative one means that the step gives out energy. Single points in PySCF, in a triple-zeta basis with diffuse functions (quadruple zeta for CCSD(T)), on ωB97X-D3(BJ) structures, with a shared spin–orbit shift and, unless the value is vertical, zero-point energy. A member may never have been made. Each ion has the lowest form that any start reached. Other isomers weren't searched for, and may lie lower. Thresholds of attachment aren't checked against measurements."], "members": [{"member": "e⁻ + SnHMe2 → SnMe2 + H⁻ (X = Me)", "ωB97M-V": 1.19, "PBE0-D3(BJ)": 1.36, "r²SCAN-D4": 1.36, "B2GP-PLYP-D3(BJ)": 1.33, "CCSD(T)": 1.2}, {"member": "e⁻ + SnHEt2 → SnEt2 + H⁻ (X = Et)", "ωB97M-V": 1.23, "PBE0-D3(BJ)": 1.39, "r²SCAN-D4": 1.41, "B2GP-PLYP-D3(BJ)": 1.37, "CCSD(T)": 1.25}, {"member": "e⁻ + SnHF2 → SnF2 + H⁻ (X = F)", "ωB97M-V": 0.05, "PBE0-D3(BJ)": 0.24, "r²SCAN-D4": 0.26, "B2GP-PLYP-D3(BJ)": 0.17, "CCSD(T)": 0.05}, {"member": "e⁻ + SnHCl2 → SnCl2 + H⁻ (X = Cl)", "ωB97M-V": 0.28, "PBE0-D3(BJ)": 0.44, "r²SCAN-D4": 0.45, "B2GP-PLYP-D3(BJ)": 0.38, "CCSD(T)": 0.28}, {"member": "e⁻ + SnHBr2 → SnBr2 + H⁻ (X = Br)", "ωB97M-V": 0.36, "PBE0-D3(BJ)": 0.5, "r²SCAN-D4": 0.5, "B2GP-PLYP-D3(BJ)": 0.44, "CCSD(T)": 0.34}, {"member": "e⁻ + SnHI2 → SnI2 + H⁻ (X = I)", "ωB97M-V": 0.49, "PBE0-D3(BJ)": 0.61, "r²SCAN-D4": 0.61, "B2GP-PLYP-D3(BJ)": 0.55, "CCSD(T)": 0.47}, {"member": "e⁻ + SnH(NH2)2 → Sn(NH2)2 + H⁻ (X = NH2, amido)", "ωB97M-V": 0.28, "PBE0-D3(BJ)": 0.49, "r²SCAN-D4": 0.49, "B2GP-PLYP-D3(BJ)": 0.4, "CCSD(T)": 0.29}, {"member": "e⁻ + SnH(NMe2)2 → Sn(NMe2)2 + H⁻ (X = NMe2, dimethylamido)", "ωB97M-V": 0.41, "PBE0-D3(BJ)": 0.61, "r²SCAN-D4": 0.62, "B2GP-PLYP-D3(BJ)": 0.52, "CCSD(T)": 0.39}, {"member": "e⁻ + SnH(OH)2 → Sn(OH)2 + H⁻ (X = OH, hydroxo)", "ωB97M-V": 0.15, "PBE0-D3(BJ)": 0.34, "r²SCAN-D4": 0.34, "B2GP-PLYP-D3(BJ)": 0.26, "CCSD(T)": 0.15}, {"member": "e⁻ + SnH(OMe)2 → Sn(OMe)2 + H⁻ (X = OMe, methoxo)", "ωB97M-V": 0.15, "PBE0-D3(BJ)": 0.34, "r²SCAN-D4": 0.34, "B2GP-PLYP-D3(BJ)": 0.25, "CCSD(T)": 0.14}], "agreement": {"margin": 0.05, "all methods": {"on_each_member's_sign": {"agree": 9, "disagree": 0, "too_close_to_tell": 1}, "on_each_pair's_order": {"agree": 38, "disagree": 0, "too_close_to_tell": 7}}, "PBE0-D3(BJ) against ωB97M-V": {"on_each_member's_sign": {"agree": 9, "disagree": 0, "too_close_to_tell": 1}, "on_each_pair's_order": {"agree": 39, "disagree": 0, "too_close_to_tell": 6}, "mean_difference": 0.173, "mean_absolute_difference_as_percent_of_the_mean_size": 37.7, "mean_absolute_difference_in_changes_between_members_as_percent_of_their_mean_size": 7.4}, "r²SCAN-D4 against ωB97M-V": {"on_each_member's_sign": {"agree": 9, "disagree": 0, "too_close_to_tell": 1}, "on_each_pair's_order": {"agree": 38, "disagree": 0, "too_close_to_tell": 7}, "mean_difference": 0.179, "mean_absolute_difference_as_percent_of_the_mean_size": 39.0, "mean_absolute_difference_in_changes_between_members_as_percent_of_their_mean_size": 7.8}, "B2GP-PLYP-D3(BJ) against ωB97M-V": {"on_each_member's_sign": {"agree": 9, "disagree": 0, "too_close_to_tell": 1}, "on_each_pair's_order": {"agree": 39, "disagree": 0, "too_close_to_tell": 6}, "mean_difference": 0.108, "mean_absolute_difference_as_percent_of_the_mean_size": 23.5, "mean_absolute_difference_in_changes_between_members_as_percent_of_their_mean_size": 6.5}, "CCSD(T) against ωB97M-V": {"on_each_member's_sign": {"agree": 9, "disagree": 0, "too_close_to_tell": 1}, "on_each_pair's_order": {"agree": 40, "disagree": 0, "too_close_to_tell": 5}, "mean_difference": -0.003, "mean_absolute_difference_as_percent_of_the_mean_size": 2.4, "mean_absolute_difference_in_changes_between_members_as_percent_of_their_mean_size": 3.7}}}, {"quantity": "the threshold at 0 K of dissociative ionisation, in eV", "methods_and_checks": ["A threshold is the least energy that an electron has to bring for the parts at rest, with no barrier or resonance calculated, and a negative one means that the step gives out energy. Single points in PySCF, in a triple-zeta basis with diffuse functions (quadruple zeta for CCSD(T)), on ωB97X-D3(BJ) structures, with a shared spin–orbit shift and, unless the value is vertical, zero-point energy. A member may never have been made. Each ion has the lowest form that any start reached. Other isomers weren't searched for, and may lie lower. The check that follows covers only the members that are marked as within it. On 16 measured thresholds of dissociative ionisation (of halomethanes, three hydrides and three carbonyls), ωB97M-V is off by a mean of 0.25 eV (2.1%), which passes the limit of 3% that was set beforehand, as do its trends."], "members": [{"member": "e⁻ + SnHMe2 → SnMe2⁺ + H + 2 e⁻ (X = Me)", "ωB97M-V": 9.61, "PBE0-D3(BJ)": 9.5, "r²SCAN-D4": 9.6, "B2GP-PLYP-D3(BJ)": 9.5, "CCSD(T)": 9.69}, {"member": "e⁻ + SnHEt2 → SnEt2⁺ + H + 2 e⁻ (X = Et)", "ωB97M-V": 9.37, "PBE0-D3(BJ)": 9.22, "r²SCAN-D4": 9.31, "B2GP-PLYP-D3(BJ)": 9.23, "CCSD(T)": 9.44}, {"member": "e⁻ + SnHF2 → SnF2⁺ + H + 2 e⁻ (X = F)", "ωB97M-V": 11.86, "PBE0-D3(BJ)": 11.77, "r²SCAN-D4": 11.82, "B2GP-PLYP-D3(BJ)": 11.81, "CCSD(T)": 11.93}, {"member": "e⁻ + SnHCl2 → SnCl2⁺ + H + 2 e⁻ (X = Cl)", "ωB97M-V": 10.99, "PBE0-D3(BJ)": 10.87, "r²SCAN-D4": 10.95, "B2GP-PLYP-D3(BJ)": 10.86, "CCSD(T)": 11.0}, {"member": "e⁻ + SnHBr2 → SnBr2⁺ + H + 2 e⁻ (X = Br)", "ωB97M-V": 10.6, "PBE0-D3(BJ)": 10.47, "r²SCAN-D4": 10.54, "B2GP-PLYP-D3(BJ)": 10.43, "CCSD(T)": 10.6}, {"member": "e⁻ + SnHI2 → SnI2⁺ (rearranged) + H + 2 e⁻ (X = I)", "note": "SnI2⁺ has 1 new I–I contact at a bonding distance (3.15 Å). So this value isn't comparable with an intact ion's.", "ωB97M-V": 9.99, "PBE0-D3(BJ)": 9.82, "r²SCAN-D4": 9.94, "B2GP-PLYP-D3(BJ)": 9.71, "CCSD(T)": 9.95}, {"member": "e⁻ + SnH(NH2)2 → Sn(NH2)2⁺ + H + 2 e⁻ (X = NH2, amido)", "ωB97M-V": 9.54, "PBE0-D3(BJ)": 9.43, "r²SCAN-D4": 9.47, "B2GP-PLYP-D3(BJ)": 9.36, "CCSD(T)": 9.54}, {"member": "e⁻ + SnH(NMe2)2 → Sn(NMe2)2⁺ + H + 2 e⁻ (X = NMe2, dimethylamido)", "ωB97M-V": 8.29, "PBE0-D3(BJ)": 8.15, "r²SCAN-D4": 8.19, "B2GP-PLYP-D3(BJ)": 8.09, "CCSD(T)": 8.28}, {"member": "e⁻ + SnH(OH)2 → Sn(OH)2⁺ + H + 2 e⁻ (X = OH, hydroxo)", "ωB97M-V": 10.38, "PBE0-D3(BJ)": 10.25, "r²SCAN-D4": 10.28, "B2GP-PLYP-D3(BJ)": 10.27, "CCSD(T)": 10.43}, {"member": "e⁻ + SnH(OMe)2 → Sn(OMe)2⁺ (rearranged) + H + 2 e⁻ (X = OMe, methoxo)", "note": "Sn(OMe)2⁺ has 1 stretched or broken C–H bond (2.16 Å) and 1 new O–H contact at a bonding distance (0.98 Å). So this value isn't comparable with an intact ion's.", "ωB97M-V": 9.26, "PBE0-D3(BJ)": 9.17, "r²SCAN-D4": 9.29, "B2GP-PLYP-D3(BJ)": 9.11, "CCSD(T)": 9.31}], "agreement": {"margin": 0.05, "all methods": {"on_each_member's_sign": {"agree": 10, "disagree": 0}, "on_each_pair's_order": {"agree": 44, "disagree": 0, "too_close_to_tell": 1}}, "PBE0-D3(BJ) against ωB97M-V": {"on_each_member's_sign": {"agree": 10, "disagree": 0}, "on_each_pair's_order": {"agree": 44, "disagree": 0, "too_close_to_tell": 1}, "mean_difference": -0.124, "mean_absolute_difference_as_percent_of_the_mean_size": 1.2, "mean_absolute_difference_in_changes_between_members_as_percent_of_their_mean_size": 2.6}, "r²SCAN-D4 against ωB97M-V": {"on_each_member's_sign": {"agree": 10, "disagree": 0}, "on_each_pair's_order": {"agree": 44, "disagree": 0, "too_close_to_tell": 1}, "mean_difference": -0.05, "mean_absolute_difference_as_percent_of_the_mean_size": 0.6, "mean_absolute_difference_in_changes_between_members_as_percent_of_their_mean_size": 3.8}, "B2GP-PLYP-D3(BJ) against ωB97M-V": {"on_each_member's_sign": {"agree": 10, "disagree": 0}, "on_each_pair's_order": {"agree": 45, "disagree": 0}, "mean_difference": -0.152, "mean_absolute_difference_as_percent_of_the_mean_size": 1.5, "mean_absolute_difference_in_changes_between_members_as_percent_of_their_mean_size": 6.0}, "CCSD(T) against ωB97M-V": {"on_each_member's_sign": {"agree": 10, "disagree": 0}, "on_each_pair's_order": {"agree": 45, "disagree": 0}, "mean_difference": 0.028, "mean_absolute_difference_as_percent_of_the_mean_size": 0.4, "mean_absolute_difference_in_changes_between_members_as_percent_of_their_mean_size": 4.1}}}, {"quantity": "the threshold at 0 K of dissociative attachment, with the electron on what remains, in eV", "methods_and_checks": ["A threshold is the least energy that an electron has to bring for the parts at rest, with no barrier or resonance calculated, and a negative one means that the step gives out energy. Single points in PySCF, in a triple-zeta basis with diffuse functions (quadruple zeta for CCSD(T)), on ωB97X-D3(BJ) structures, with a shared spin–orbit shift and, unless the value is vertical, zero-point energy. A member may never have been made. Each ion has the lowest form that any start reached. Other isomers weren't searched for, and may lie lower. Thresholds of attachment aren't checked against measurements."], "members": [{"member": "e⁻ + SnHMe2 → SnMe2⁻ + H (X = Me)", "ωB97M-V": 1.24, "PBE0-D3(BJ)": 1.16, "r²SCAN-D4": 1.16, "B2GP-PLYP-D3(BJ)": 1.13, "CCSD(T)": 1.16}, {"member": "e⁻ + SnHEt2 → SnEt2⁻ + H (X = Et)", "ωB97M-V": 1.2, "PBE0-D3(BJ)": 1.12, "r²SCAN-D4": 1.11, "B2GP-PLYP-D3(BJ)": 1.08, "CCSD(T)": 1.11}, {"member": "e⁻ + SnHF2 → SnF2⁻ + H (X = F)", "ωB97M-V": -0.26, "PBE0-D3(BJ)": -0.3, "r²SCAN-D4": -0.22, "B2GP-PLYP-D3(BJ)": -0.36, "CCSD(T)": -0.28}, {"member": "e⁻ + SnHCl2 → SnCl2⁻ + H (X = Cl)", "ωB97M-V": -0.55, "PBE0-D3(BJ)": -0.59, "r²SCAN-D4": -0.53, "B2GP-PLYP-D3(BJ)": -0.67, "CCSD(T)": -0.58}, {"member": "e⁻ + SnHBr2 → SnBr2⁻ + H (X = Br)", "ωB97M-V": -0.62, "PBE0-D3(BJ)": -0.65, "r²SCAN-D4": -0.59, "B2GP-PLYP-D3(BJ)": -0.73, "CCSD(T)": -0.66}, {"member": "e⁻ + SnHI2 → SnI2⁻ + H (X = I)", "ωB97M-V": -0.69, "PBE0-D3(BJ)": -0.72, "r²SCAN-D4": -0.66, "B2GP-PLYP-D3(BJ)": -0.78, "CCSD(T)": -0.72}, {"member": "e⁻ + SnH(NH2)2 → Sn(NH2)2⁻ + H (X = NH2, amido)", "ωB97M-V": 0.98, "PBE0-D3(BJ)": 0.93, "r²SCAN-D4": 0.98, "B2GP-PLYP-D3(BJ)": 0.87, "CCSD(T)": 0.9}, {"member": "e⁻ + SnH(NMe2)2 → Sn(NMe2)2⁻ + H (X = NMe2, dimethylamido)", "ωB97M-V": 0.71, "PBE0-D3(BJ)": 0.68, "r²SCAN-D4": 0.75, "B2GP-PLYP-D3(BJ)": 0.63, "CCSD(T)": 0.66}, {"member": "e⁻ + SnH(OH)2 → Sn(OH)2⁻ + H (X = OH, hydroxo)", "ωB97M-V": 0.4, "PBE0-D3(BJ)": 0.35, "r²SCAN-D4": 0.41, "B2GP-PLYP-D3(BJ)": 0.29, "CCSD(T)": 0.34}, {"member": "e⁻ + SnH(OMe)2 → Sn(OMe)2⁻ + H (X = OMe, methoxo)", "ωB97M-V": 0.24, "PBE0-D3(BJ)": 0.19, "r²SCAN-D4": 0.25, "B2GP-PLYP-D3(BJ)": 0.15, "CCSD(T)": 0.19}], "agreement": {"margin": 0.05, "all methods": {"on_each_member's_sign": {"agree": 10, "disagree": 0}, "on_each_pair's_order": {"agree": 43, "disagree": 0, "too_close_to_tell": 2}}, "PBE0-D3(BJ) against ωB97M-V": {"on_each_member's_sign": {"agree": 10, "disagree": 0}, "on_each_pair's_order": {"agree": 44, "disagree": 0, "too_close_to_tell": 1}, "mean_difference": -0.048, "mean_absolute_difference_as_percent_of_the_mean_size": 7.0, "mean_absolute_difference_in_changes_between_members_as_percent_of_their_mean_size": 2.3}, "r²SCAN-D4 against ωB97M-V": {"on_each_member's_sign": {"agree": 10, "disagree": 0}, "on_each_pair's_order": {"agree": 44, "disagree": 0, "too_close_to_tell": 1}, "mean_difference": 0.001, "mean_absolute_difference_as_percent_of_the_mean_size": 5.1, "mean_absolute_difference_in_changes_between_members_as_percent_of_their_mean_size": 5.5}, "B2GP-PLYP-D3(BJ) against ωB97M-V": {"on_each_member's_sign": {"agree": 10, "disagree": 0}, "on_each_pair's_order": {"agree": 43, "disagree": 0, "too_close_to_tell": 2}, "mean_difference": -0.104, "mean_absolute_difference_as_percent_of_the_mean_size": 15.1, "mean_absolute_difference_in_changes_between_members_as_percent_of_their_mean_size": 1.7}, "CCSD(T) against ωB97M-V": {"on_each_member's_sign": {"agree": 10, "disagree": 0}, "on_each_pair's_order": {"agree": 44, "disagree": 0, "too_close_to_tell": 1}, "mean_difference": -0.053, "mean_absolute_difference_as_percent_of_the_mean_size": 7.7, "mean_absolute_difference_in_changes_between_members_as_percent_of_their_mean_size": 3.2}}}]}